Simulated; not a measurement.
{"formula": "C3H12Ga2N2Se7", "space_group": "P2_1", "property": "spin–orbit splittings at the band edges", "method": {"name": "r²SCAN with spin–orbit coupling", "program": "dft", "known_error": "In our tests on 11 semiconductors with no atom heavier than tellurium, r²SCAN's split-off energies were typically 5% under the measured ones (in Carrier and Wei, arXiv:cond-mat/0403409), while its gaps are usually too narrow, and its spin splittings have had only one test against measurement (Sakano et al., arXiv:1205.3005)."}, "notes": ["The bands, and so the gap, were made self-consistent with spin–orbit coupling, with no atom moved.", "Coordinates of k are in the reciprocal axes of the conventional cell.", "The remaining notes are on the crystal's structure and ground state.", "The gap in r²SCAN+rVV10 is typically 20 to 30% too narrow, by our tests."], "caution": "The crystal's structure or ground state is in some doubt; see the notes after the results.", "values": {"r²SCAN_gap_without_the_coupling_eV": 1.88, "r²SCAN_gap_with_the_coupling_eV": 1.87, "valence_top_at": "near k = (0.08, 0, 0.25)", "conduction_bottom_at": "zone-boundary point k = (0, 0, 0.5)", "valence_spin_splitting_meV": 16, "conduction_spin_splitting_meV": 0, "conduction_spin_splitting_coefficient_α_eV_Å": "under 0.05"}, "structure": {"cell": {"a": 7.392, "b": 12.582, "c": 8.07, "beta": 91.67}, "sites": [["N", "2a", 0.013, 0, 0.3837], ["N", "2a", 0.3273, 0.718, 0.938], ["H", "2a", -0.0187, 0.072, 0.4352], ["H", "2a", 0.074, 0.4445, 0.5686], ["H", "2a", 0.021, 0.9202, 0.1581], ["H", "2a", 0.0461, 0.7072, 0.9133], ["H", "2a", 0.129, 0.046, 0.1621], ["H", "2a", 0.1721, 0.5314, 0.003], ["H", "2a", 0.1434, 0.9807, 0.4268], ["H", "2a", 0.1637, 0.6986, 0.725], ["H", "2a", 0.2813, 0.5179, 0.8129], ["H", "2a", 0.3294, 0.7001, 0.0638], ["H", "2a", 0.3305, 0.8, 0.9261], ["H", "2a", 0.4451, 0.6912, 0.8867], ["Ga", "2a", 0.3989, 0.4973, 0.3286], ["Ga", "2a", 0.4692, 0.2707, 0.5888], ["C", "2a", 0.0091, 0.0024, 0.1988], ["C", "2a", 0.1629, 0.5522, 0.8716], ["C", "2a", 0.1632, 0.6723, 0.8542], ["Se", "2a", 0.1529, 0.3741, 0.2803], ["Se", "2a", 0.1668, 0.0871, 0.7918], ["Se", "2a", 0.2662, 0.2638, 0.8188], ["Se", "2a", 0.2601, 0.6698, 0.3506], ["Se", "2a", 0.3173, 0.2149, 0.3336], ["Se", "2a", 0.4085, 0.9868, 0.9092], ["Se", "2a", 0.4522, 0.9551, 0.4145]], "relaxed_in": "r²SCAN+rVV10", "starting_structure": "a measured one from the Crystallography Open Database"}, "ground_state": {"method": "r²SCAN+rVV10", "program": "dft", "energy_above_hull_meV_per_atom": 16, "magnetic_order": "none"}, "notes_on_the_results": {"notes": ["Without the coupling, neither edge is a threefold level that lies clear of the other bands, so no split-off energy is given.", "Spins at the valence edge: the band's two branches lie 16 meV apart, with their spins along [2 0 1]. The edge is a valley away from the k-points at which time reversal makes them meet, so it has no linear coefficient.", "Spins at the conduction edge: the band's two branches lie within 1 meV of each other. Near the zone-boundary point k = (0, 0, 0.5) they have no splitting that is linear in k, or one with a coefficient under 0.05 eV Å. The fit gives about 0.043, which is too small to be resolved here.", "The remaining notes are on the crystal's structure and ground state.", "The crystal's relaxation moved far from the starting structure."]}, "run_times": {"this_property": ["r²SCAN single point, 2 runs (52 atoms): 19 s (16 k-points) and 35 s (60 k-points) on 16 vCPUs.", "r²SCAN single point with band energies, 2 runs (52 atoms, 16 k-points): 51 s (bands at 47 k-points) and 61 s (bands at 43 k-points) on 16 vCPUs (AMD EPYC).", "r²SCAN+SOC single point with band energies (52 atoms, 16 k-points, with a search for the band edges over many further k-points): 4.5 min on 16 vCPUs (AMD EPYC).", "Together these used 1.9 vCPU-hours."]}}